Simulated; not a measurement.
{"formula": "TlZnP3O9", "space_group": "Pbcm", "property": "band gap under pressure", "method": {"name": "r²SCAN, from cells of slightly less and more volume with the shape and atoms relaxed, at 0 K", "program": "dft", "known_error": "In our tests of r²SCAN on nine mostly stiff crystals without moments, the gap's dE/d ln V was on average 1.0 eV from the measured one and its dE/dP 7 meV per GPa, though a soft crystal's error per GPa can be many times that."}, "notes": ["The slopes leave out spin–orbit coupling, which can change them.", "The remaining notes are on the crystal's structure and ground state.", "The gap in r²SCAN is typically 20 to 30% too narrow, by our tests.", "With spin–orbit coupling a gap in r²SCAN is usually too narrow, so it needn't be nearer the real one than the gap without."], "caution": "Some of these results are doubtful; see the notes after them.", "values": {"gap_slope_with_pressure_meV_per_GPa": -55.6, "gap_slope_with_log_volume_eV": 2.02, "least_direct_gap_slope_with_log_volume_eV": null, "hydrostatic_bulk_modulus_GPa": 36.4}, "structure": {"cell": {"a": 5.116, "b": 11.915, "c": 13.086}, "sites": [["Tl", "4d", 0.0399, 0.1234, 0.25], ["Zn", "4a", 0, 0, 0], ["P", "4c", 0.7476, 0.25, 0], ["P", "8e", 0.489, 0.0841, 0.6352], ["O", "4d", 0.4343, 0.8825, 0.25], ["O", "8e", 0.1037, 0.6562, 0.0475], ["O", "8e", 0.203, 0.0618, 0.629], ["O", "8e", 0.3258, 0.4958, 0.5986], ["O", "8e", 0.4526, 0.703, 0.5832]], "relaxed_in": "r²SCAN", "starting_structure": "a measured one from the Crystallography Open Database"}, "ground_state": {"method": "r²SCAN", "program": "dft", "energy_above_hull_meV_per_atom": 0, "band_gap_eV": 4.85, "band_gap_with_spin_orbit_eV": 4.63, "magnetic_order": "none"}, "notes_on_the_results": {"notes": ["With 2% less and more volume (steps of 0.02 in ln V), and the shape and atoms relaxed, the pressure changes by +0.76 and −0.69 GPa, which is a bulk modulus of 36.4 GPa. Each 1% of volume changes a by 0.46%, b by 0.34% and c by 0.20%.", "The r²SCAN gap changes by −41 meV when squeezed and by +40 meV when stretched, so dE/d ln V is 2.02 eV and dE/dP is −55.6 meV per GPa.", "The least direct gap changes by −56 meV when squeezed and by +29 meV when stretched. Those make no single slope. The squeezed side alone gives a dE/d ln V of 2.81 eV and the stretched side 1.44, and neither counts as a result.", "Its elastic constants didn't settle whether the structure is mechanically stable, and these results are for it with its symmetry kept.", "The remaining notes are on the crystal's structure and ground state.", "The ground state's band edges weren't searched for again with spin–orbit coupling, so its gap with that may be too wide."]}, "run_times": {"this_property": ["r²SCAN relaxation in a fixed cell, 6 runs (56 atoms, 60 k-points): from 37 s (1 step) to 1.9 min (7 steps) on 16 vCPUs (Intel Xeon), summing to 8.6 min.", "r²SCAN single point with band energies, 3 runs (56 atoms, 12 k-points, bands at 18 k-points): 16 to 42 s each on 16 vCPUs (Intel Xeon), summing to 83 s.", "Together these used 2.7 vCPU-hours."]}}